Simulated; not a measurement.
{"formula": "ZnCl2", "space_group": "Pna2_1", "property": "Raman spectrum", "method": {"name": "harmonic modes at Γ, from force constants by displacements in r²SCAN+rVV10, and Born charges and Raman tensors by perturbation theory in r²SCAN, with Placzek's formula for a powder's areas at 532 nm and 300 K, off resonance", "program": "The DFT code, with our own scripts for the modes, their symmetries and their areas", "known_error": "In our tests on 40 insulators, half of 110 measured Raman lines were met within 1.4%, and nine in ten within 7%; the line of largest area was the one that is measured strongest in 8 of 10 crystals (whose spectra we took from memory), and no efficiency was set against a measured one."}, "notes": ["Strongest means of largest area. Widths aren't calculated, and a narrow line may stand taller.", "Only a few kinds of bond are examined in naming a mode's motion, so it may also stretch others.", "Stability away from Γ wasn't calculated.", "The remaining notes are on the crystal's structure and ground state.", "The gap of a halide in r²SCAN+rVV10 is typically 25 to 35% too narrow, by our tests."], "structure": {"cell": {"a": 6.367, "b": 7.518, "c": 6.055}, "sites": [["Zn", "4a", 0.0839, 0.125, 0], ["Cl", "4a", 0.0751, 0.1259, 0.3755], ["Cl", "4a", 0.0807, 0.6268, 0.3744]], "relaxed_in": "r²SCAN+rVV10", "starting_structure": "a calculated one from the Materials Project"}, "values": {"lines_allowed_by_symmetry": 33, "strongest_line_cm-1": 230, "strongest_line_percent_of_area": 48, "strongest_line_efficiency_1e-9_per_cm_per_sr": 140, "total_efficiency_1e-9_per_cm_per_sr": 300, "lines": [{"frequency_cm-1": 49, "symmetry": "A2", "area_percent_of_strongest": null, "kinetic_energy_and_motion": "Zn 58%, Cl 42%"}, {"frequency_cm-1": 49, "symmetry": "A1", "area_percent_of_strongest": null, "kinetic_energy_and_motion": "Zn 61%, Cl 39%"}, {"frequency_cm-1": 60, "symmetry": "B1", "area_percent_of_strongest": 2, "kinetic_energy_and_motion": "Cl 62%, Zn 38%"}, {"frequency_cm-1": 63, "symmetry": "A2", "area_percent_of_strongest": 12, "kinetic_energy_and_motion": "Cl 63%, Zn 37%"}, {"frequency_cm-1": 78, "symmetry": "A1", "area_percent_of_strongest": 14, "kinetic_energy_and_motion": "Cl 95%"}, {"frequency_cm-1": 80, "symmetry": "A2", "area_percent_of_strongest": 6, "kinetic_energy_and_motion": "Cl 66%, Zn 34%"}, {"frequency_cm-1": 87, "symmetry": "B1", "area_percent_of_strongest": 3, "kinetic_energy_and_motion": "Cl 72%, Zn 28%"}, {"frequency_cm-1": 88, "symmetry": "B2", "area_percent_of_strongest": 2, "kinetic_energy_and_motion": "Cl 69%, Zn 31%"}, {"frequency_cm-1": 89, "symmetry": "A1", "area_percent_of_strongest": 11, "kinetic_energy_and_motion": "Cl 61%, Zn 39%"}, {"frequency_cm-1": 98, "symmetry": "B1", "area_percent_of_strongest": 8, "kinetic_energy_and_motion": "Cl 61%, Zn 39%"}, {"frequency_cm-1": 100, "symmetry": "B2", "area_percent_of_strongest": 6, "kinetic_energy_and_motion": "Cl 87%"}, {"frequency_cm-1": 106, "symmetry": "A1", "area_percent_of_strongest": 13, "kinetic_energy_and_motion": "Zn 53%, Cl 47%"}, {"frequency_cm-1": 109, "symmetry": "B2", "area_percent_of_strongest": 4, "kinetic_energy_and_motion": "Zn 66%, Cl 34%"}, {"frequency_cm-1": 109, "symmetry": "A2", "area_percent_of_strongest": "<1", "kinetic_energy_and_motion": "Cl 96%"}, {"frequency_cm-1": 121, "symmetry": "B1", "area_percent_of_strongest": 2, "kinetic_energy_and_motion": "Cl 59%, Zn 41%"}, {"frequency_cm-1": 123, "symmetry": "A2", "area_percent_of_strongest": 8, "kinetic_energy_and_motion": "Zn 66%, Cl 34%"}, {"frequency_cm-1": 125, "symmetry": "B2", "area_percent_of_strongest": 2, "kinetic_energy_and_motion": "Cl 62%, Zn 38%"}, {"frequency_cm-1": 230, "symmetry": "A1", "area_percent_of_strongest": 100, "kinetic_energy_and_motion": "Cl 99%"}, {"frequency_cm-1": 239, "symmetry": "A2", "area_percent_of_strongest": "<1", "kinetic_energy_and_motion": "Cl 80%, Zn 20%; stretches Zn–Cl"}, {"frequency_cm-1": 252, "symmetry": "B1", "area_percent_of_strongest": "<1", "kinetic_energy_and_motion": "Cl 76%, Zn 24%; stretches Zn–Cl"}, {"frequency_cm-1": 264, "symmetry": "A1", "area_percent_of_strongest": "<1", "kinetic_energy_and_motion": "Cl 56%, Zn 44%; stretches Zn–Cl"}, {"frequency_cm-1": 268, "symmetry": "B2", "area_percent_of_strongest": "<1", "kinetic_energy_and_motion": "Cl 56%, Zn 44%; stretches Zn–Cl"}, {"frequency_cm-1": 278, "symmetry": "B2", "area_percent_of_strongest": 4, "kinetic_energy_and_motion": "Cl 64%, Zn 36%; stretches Zn–Cl"}, {"frequency_cm-1": 280, "symmetry": "A1", "area_percent_of_strongest": 1, "kinetic_energy_and_motion": "Cl 75%, Zn 25%; stretches Zn–Cl"}, {"frequency_cm-1": 281, "symmetry": "A2", "area_percent_of_strongest": 1, "kinetic_energy_and_motion": "Cl 59%, Zn 41%; stretches Zn–Cl"}, {"frequency_cm-1": 284, "symmetry": "B1", "area_percent_of_strongest": "<1", "kinetic_energy_and_motion": "Cl 65%, Zn 35%; stretches Zn–Cl"}, {"frequency_cm-1": 287, "symmetry": "B1", "area_percent_of_strongest": "<1", "kinetic_energy_and_motion": "Cl 71%, Zn 29%; stretches Zn–Cl"}, {"frequency_cm-1": 291, "symmetry": "A2", "area_percent_of_strongest": 2, "kinetic_energy_and_motion": "Cl 78%, Zn 22%; stretches Zn–Cl"}, {"frequency_cm-1": 298, "symmetry": "A1", "area_percent_of_strongest": "<1", "kinetic_energy_and_motion": "Cl 76%, Zn 24%; stretches Zn–Cl"}, {"frequency_cm-1": 298, "symmetry": "B2", "area_percent_of_strongest": "<1", "kinetic_energy_and_motion": "Cl 81%, Zn 19%; stretches Zn–Cl"}, {"frequency_cm-1": 309, "symmetry": "B2", "area_percent_of_strongest": "<1", "kinetic_energy_and_motion": "Cl 95%; stretches Zn–Cl"}, {"frequency_cm-1": 310, "symmetry": "B1", "area_percent_of_strongest": "<1", "kinetic_energy_and_motion": "Cl 82%, Zn 18%; stretches Zn–Cl"}, {"frequency_cm-1": 315, "symmetry": "A2", "area_percent_of_strongest": "<1", "kinetic_energy_and_motion": "Cl 80%, Zn 20%; stretches Zn–Cl"}], "optical_modes_by_where_symmetry_allows_them": {"Raman": "9A2", "Raman and infrared": "8A1 + 8B1 + 8B2"}, "mean_electronic_permittivity": 2.98}, "ground_state": {"method": "r²SCAN+rVV10", "program": "dft", "energy_above_hull_meV_per_atom": 0, "magnetic_order": "none"}, "notes_on_the_results": {"notes": ["Its lines under 50 cm⁻¹ aren't counted among the strongest, in the shares or in the efficiencies. They lie close to the laser's own line, and their areas go nearly as the inverse square of an unsure frequency. As calculated, and in percent of the strongest line above 50 cm⁻¹, those areas are 2 at 49 and 10 at 49 cm⁻¹.", "In the vibration at 230 cm⁻¹, with the largest move of an atom taken as 0.1 Å, the first-order changes of length include +0.04 to +0.07 Å for Zn–Cl (2.27 Å long).", "For the three strongest lines above 50 cm⁻¹, the sites with at least 15% of the kinetic energy are: Cl1 (56%) and Cl2 (44%) in the A1 line at 230 cm⁻¹; Cl1 (80%) in the A1 line at 78 cm⁻¹; Zn (53%) and Cl2 (38%) in the A1 line at 106 cm⁻¹. An element's sites are numbered in the structure's order.", "Polar modes are given at their transverse frequencies, with only the Raman area that is scattered within about 15 cm⁻¹ of those. Their longitudinal and oblique waves scatter at other frequencies, up to 329 cm⁻¹, and are left out of the lines, the total and the shares."]}, "run_times": {"this_property": ["r²SCAN+rVV10 finite-difference Γ-point phonons with their ground state (12 atoms, 36 k-points): 81 s on 16 vCPUs (Intel Xeon).", "r²SCAN DFPT permittivity and Born charges with their ground state (12 atoms, 36 k-points, further k-points of its own for the field's response): 17 s on 16 vCPUs (Intel Xeon).", "r²SCAN DFPT Raman tensors and χ⁽²⁾ with their ground state (12 atoms, 18 k-points, 48-point k-mesh for the density and further k-points of its own for the field's response): 98 s on 16 vCPUs (Intel Xeon).", "Together these used 52 vCPU-minutes."]}}